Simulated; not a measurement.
{"material": "Ca on 4H-SiC(000-1)", "family": "contacts to silicon carbide", "design": {"semiconductor": "4H-SiC", "face": "(000-1)", "contact": "Ca"}, "name": "Ca on 4H-SiC(000-1)", "semiconductor": "4H-SiC", "semiconductor_face": "(000-1)", "contact": "Ca", "contact_structure": "fcc", "contact_space_group": "Fm-3m", "spin": "none, so any magnetic order is left out", "terminating_element": null, "segregated_element": null, "method": "Periodic cells of alternating semiconductor and contact, each with two interfaces and its own orientation of the contact, which takes the strain. The learned potential PET-MAD chose each cell's endings and arrangement. Our DFT code then relaxed all but the semiconductor's middle in r²SCAN (PAW, 480 eV). A barrier joins r²SCAN's Fermi level to the bulk's HSE06 band edges through the electrostatic potential in that middle, with spin–orbit coupling in the valence edge. It is the named face's, and the interface energy is the mean of that face's and the opposite one's. The interface energy is against the bulk semiconductor and the strained contact, whose strain energy is the learned potential's, at the chemical potentials given, which are in the middle of any range that is left free, and against the pure element for any added atoms. That with no reservoir has each cell at the potentials that favour it least, of those that the two crystals allow. A relaxation has settled once its forces are under 0.12 eV/Å and the next step promises under 0.03 eV, or once they are under 0.35 eV/Å and two steps have gained under 0.03 eV.", "check_against_measurements": {"summary": "This method failed its comparison with measurements on such contacts. Against 8 published barriers of cleanly laid or reacted contacts on bare 6H-SiC, it was 0.39 eV off (root mean square), and 0.18 eV too high on average. Seven more, on oxygen-covered 3C-SiC, were 0.71 eV too low. Over all 15, the difference between two contacts was 0.51 eV off, which is worse than the 0.41 eV of predicting none, and had the right sign in only 12 of 23 pairs that differ by 0.2 eV or more. Most compounds, and interface energies, are unchecked. The calculated gaps are 0.11 to 0.14 eV under the measured ones in Hara's thesis (Kyoto University). So these values are this method's, and aren't known to be a real contact's.", "properties": {}}, "notes": ["on this polar face the barrier is rough, as the potential's slope in the semiconductor's middle is followed in a straight line to the face", "every interface is clean and at 0 K; the search lets the outer 3 to 4 Å of each crystal mix, which for a reactive metal can take up most or all of the contact, as that may be only 11 Å thick", "the search is short and can miss the lowest arrangement, and the barriers have no image lowering or band bending", "the k-mesh is shifted to leave out the zone's centre, so states at a band's very edge aren't sampled; a negative barrier means that the Fermi level lies in the band, and its size is rough", "VASP supplied the band edges' small steps from the k-mesh to the true extrema, and the spin–orbit shift", "the search could add or remove outer atoms, so the element that meets the contact needn't be the one that usually ends this face"], "caution": "Some of these results are doubtful; see the notes after them.", "electron_barrier_eV": 2.49, "hole_barrier_eV": 0.64, "hse06_band_gap_eV": 3.14, "interface_energy_J_per_m2": 1.16, "interface_energy_with_no_reservoir_J_per_m2": 1.25, "values_are": "means over the cells", "cells_without_a_result": 0, "barrier_standard_error_eV": 0.16, "barrier_standard_error_is": "from the 0.27 eV by which such a contact's cells usually scatter", "chemical_potentials_against_the_elements_eV": {"Si": -0.36, "C": -0.36, "Ca": 0.0}, "cells": [{"contact_face": "(100)", "contact_strains_percent": [-0.6, -4.3], "area_angstrom2": 73.7, "formula": "C81Ca26Si83", "electron_barrier_eV": 2.68, "hole_barrier_eV": 0.46, "interface_energy_J_per_m2": 1.04, "rough_electron_barrier_at_the_opposite_face_eV": 0.77, "k_mesh": [6, 2, 1], "largest_force_eV_per_angstrom": 0.08, "relaxation_settled": true, "thickest_mixed_layer_angstrom": 0.0, "contact_atoms": 26, "contact_atoms_over_3.6_angstrom_from_the_semiconductors": 13, "structure_from_the_learned_potential": {"lattice_angstrom": [[4.614, 2.664, 0.0], [-9.227, 10.655, 0.0], [-0.202, 3.768, 37.279]], "species": ["Ca", "Ca", "Ca", "Ca", "Ca", "Ca", "Ca", "Ca", "Ca", "Ca", "Si", "Si", "Si", "Si", "Si", "Si", "Si", "Si", "Si", "Si", "Si", "C", "C", "C", "C", "C", "C", "C", "C", "C", "Si", "Si", "Si", "Si", "Si", "Si", "Si", "Si", "Si", "C", "C", "C", "C", "C", "C", "C", "C", "C", "Si", "Si", "Si", "Si", "Si", "Si", "Si", "Si", "Si", "C", "C", "C", "C", "C", "C", "C", "C", "C", "Si", "Si", "Si", "Si", "Si", "Si", "Si", "Si", "Si", "C", "C", "C", "C", "C", "C", "C", "C", "C", "Si", "Si", "Si", "Si", "Si", "Si", "Si", "Si", "Si", "C", "C", "C", "C", "C", "C", "C", "C", "C", "Si", "Si", "Si", "Si", "Si", "Si", "Si", "Si", "Si", "C", "C", "C", "C", "C", "C", "C", "C", "C", "Si", "Si", "Si", "Si", "Si", "Si", "Si", "Si", "Si", "C", "C", "C", "C", "C", "C", "C", "C", "C", "Si", "Si", "Si", "Si", "Si", "Si", "Si", "Si", "Si", "C", "C", "C", "C", "C", "C", "C", "C", "C", "Si", "Si", "Si", "Si", "Si", "Si", "Si", "Si", "Si", "C", "C", "C", "C", "C", "C", "C", "C", "C", "Ca", "Ca", "Ca", "Ca", "Ca", "Ca", "Ca", "Ca", "Ca", "Ca", "Ca", "Ca", "Ca", "Ca", "Ca", "Ca"], "cartesian_positions_angstrom": [[-3.933, 10.207, -16.054], [-1.111, 5.41, -15.964], [2.572, 4.34, -15.994], [-7.64, 11.283, -15.79], [-4.842, 6.438, -15.767], [-5.233, 12.392, -13.174], [-2.699, 7.993, -13.157], [0.166, 3.249, -12.994], [-3.272, 3.88, -12.992], [-6.218, 8.874, -13.002], [-4.796, 6.287, -12.296], [-7.732, 11.388, -12.285], [-3.127, 10.632, -10.559], [-1.567, 2.665, -10.546], [-0.018, 5.312, -10.546], [-4.609, 7.92, -10.335], [-6.213, 10.703, -10.33], [1.578, 2.579, -10.322], [-3.132, 5.413, -10.324], [-9.144, 10.713, -10.296], [-1.45, 8.04, -10.3], [-6.17, 8.873, -9.884], [0.012, 3.522, -9.874], [1.515, 6.248, -9.872], [-3.066, 8.872, -9.836], [-4.618, 11.562, -9.83], [3.095, 3.56, -9.819], [-1.526, 6.235, -9.817], [-7.67, 11.545, -9.554], [-4.608, 6.238, -9.558], [-0.0, 3.546, -7.928], [1.53, 6.222, -7.928], [-6.165, 8.873, -7.901], [-3.071, 8.879, -7.885], [-4.614, 11.55, -7.882], [3.083, 3.56, -7.882], [-1.53, 6.22, -7.882], [-7.684, 11.546, -7.731], [-4.608, 6.22, -7.735], [-1.537, 4.436, -7.306], [1.534, 4.445, -7.306], [-4.621, 9.764, -7.298], [-7.687, 9.744, -7.24], [-1.557, 9.782, -7.242], [-0.015, 1.794, -7.241], [0.005, 7.085, -7.242], [-3.053, 7.118, -7.231], [-6.13, 12.447, -7.23], [-0.011, 1.788, -5.343], [-7.688, 9.753, -5.338], [-6.138, 12.44, -5.334], [-6.163, 7.111, -5.339], [-4.618, 9.764, -5.364], [0.005, 7.088, -5.343], [-3.062, 7.11, -5.335], [1.536, 4.442, -5.374], [-1.537, 4.438, -5.374], [1.537, 0.888, -4.732], [-6.148, 8.88, -4.721], [-4.612, 11.535, -4.722], [-4.615, 6.214, -4.733], [-3.081, 8.883, -4.722], [-3.068, 3.548, -4.733], [-1.535, 6.209, -4.723], [3.071, 3.558, -4.723], [0.0, 3.559, -4.733], [1.538, 0.888, -2.832], [-6.152, 8.879, -2.832], [-4.614, 11.543, -2.832], [-4.614, 6.215, -2.832], [-3.076, 8.879, -2.832], [-3.076, 3.552, -2.832], [-1.538, 6.215, -2.832], [3.076, 3.552, -2.832], [0.0, 3.552, -2.832], [-6.152, 10.655, -2.209], [-4.614, 7.991, -2.209], [-3.076, 10.655, -2.209], [-3.076, 5.327, -2.209], [-1.538, 7.991, -2.209], [-1.538, 2.664, -2.209], [0.0, 5.327, -2.209], [0.0, 0.0, -2.209], [1.538, 2.664, -2.209], [-6.152, 10.655, -0.315], [-4.614, 7.991, -0.315], [-3.076, 10.655, -0.315], [-3.076, 5.327, -0.315], [-1.538, 7.991, -0.315], [-1.538, 2.664, -0.315], [0.0, 5.327, -0.315], [0.0, 0.0, -0.315], [1.538, 2.664, -0.315], [1.538, 0.888, 0.315], [-6.152, 8.879, 0.315], [-4.614, 11.543, 0.315], [-4.614, 6.215, 0.315], [-3.076, 8.879, 0.315], [-3.076, 3.552, 0.315], [-1.538, 6.215, 0.315], [3.076, 3.552, 0.315], [0.0, 3.552, 0.315], [1.538, 0.888, 2.203], [-6.152, 8.879, 2.203], [-4.614, 11.543, 2.203], [-4.614, 6.215, 2.203], [-3.076, 8.879, 2.203], [-3.076, 3.552, 2.203], [-1.538, 6.215, 2.203], [3.076, 3.552, 2.203], [0.0, 3.552, 2.203], [0.0, 1.776, 2.826], [-7.69, 9.767, 2.826], [-6.152, 12.431, 2.826], [-6.152, 7.103, 2.826], [-4.614, 9.767, 2.826], [0.0, 7.103, 2.826], [-3.076, 7.103, 2.826], [1.538, 4.44, 2.826], [-1.538, 4.44, 2.826], [-0.001, 1.774, 4.731], [-7.69, 9.768, 4.725], [-6.152, 12.431, 4.726], [-6.149, 7.104, 4.723], [-4.611, 9.767, 4.723], [0.001, 7.101, 4.726], [-3.073, 7.101, 4.725], [1.537, 4.437, 4.732], [-1.538, 4.437, 4.732], [1.538, 0.889, 5.357], [-6.151, 8.882, 5.344], [-4.616, 11.544, 5.348], [-4.612, 6.211, 5.346], [-3.072, 8.876, 5.344], [-3.077, 3.548, 5.361], [-1.535, 6.212, 5.357], [3.074, 3.55, 5.361], [-0.001, 3.548, 5.367], [-4.615, 6.21, 7.242], [-4.616, 11.54, 7.244], [-6.153, 8.88, 7.24], [-3.071, 8.872, 7.24], [1.544, 0.885, 7.257], [-3.079, 3.55, 7.26], [3.074, 3.543, 7.26], [-1.535, 6.216, 7.257], [-0.004, 3.547, 7.27], [-4.614, 7.985, 7.826], [-3.079, 10.652, 7.827], [-3.073, 5.328, 7.859], [-1.532, 7.986, 7.863], [0.005, -0.002, 7.859], [-6.15, 10.655, 7.863], [-1.547, 2.654, 7.872], [-0.002, 5.325, 7.88], [1.535, 2.657, 7.879], [-4.641, 7.997, 9.735], [-3.08, 10.623, 9.736], [-3.082, 5.366, 9.772], [-9.194, 10.624, 9.772], [-1.572, 2.64, 9.787], [-1.558, 8.025, 9.795], [0.02, 5.321, 9.803], [-6.128, 10.615, 9.796], [1.545, 2.678, 9.803], [-3.098, 8.886, 10.357], [-6.153, 8.852, 10.358], [-4.611, 6.238, 10.409], [-0.018, 3.538, 10.423], [-4.59, 11.529, 10.41], [-3.088, 3.577, 10.432], [3.095, 3.523, 10.432], [-1.543, 6.23, 10.442], [-7.677, 11.525, 10.444], [-1.554, 4.42, 12.144], [-0.024, 1.772, 12.146], [-0.132, 7.227, 12.199], [-6.11, 12.258, 12.199], [-7.465, 8.817, 12.37], [-3.794, 7.78, 12.372], [1.452, 4.384, 15.256], [-1.371, 9.186, 15.594], [-5.048, 10.216, 15.591], [-2.286, 5.502, 15.669], [0.535, 0.585, 15.688], [0.062, 6.751, 18.454], [-0.886, 3.047, 18.423], [-7.344, 8.894, 18.531], [-3.657, 7.86, 18.489], [2.79, 1.995, 18.475]]}, "structure_relaxed_in_r2scan": {"lattice_angstrom": [[4.614, 2.664, 0.0], [-9.227, 10.655, 0.0], [-0.223, 3.77, 37.288]], "species": ["Ca", "Ca", "Ca", "Ca", "Ca", "Ca", "Ca", "Ca", "Ca", "Ca", "Si", "Si", "Si", "Si", "Si", "Si", "Si", "Si", "Si", "Si", "Si", "C", "C", "C", "C", "C", "C", "C", "C", "C", "Si", "Si", "Si", "Si", "Si", "Si", "Si", "Si", "Si", "C", "C", "C", "C", "C", "C", "C", "C", "C", "Si", "Si", "Si", "Si", "Si", "Si", "Si", "Si", "Si", "C", "C", "C", "C", "C", "C", "C", "C", "C", "Si", "Si", "Si", "Si", "Si", "Si", "Si", "Si", "Si", "C", "C", "C", "C", "C", "C", "C", "C", "C", "Si", "Si", "Si", "Si", "Si", "Si", "Si", "Si", "Si", "C", "C", "C", "C", "C", "C", "C", "C", "C", "Si", "Si", "Si", "Si", "Si", "Si", "Si", "Si", "Si", "C", "C", "C", "C", "C", "C", "C", "C", "C", "Si", "Si", "Si", "Si", "Si", "Si", "Si", "Si", "Si", "C", "C", "C", "C", "C", "C", "C", "C", "C", "Si", "Si", "Si", "Si", "Si", "Si", "Si", "Si", "Si", "C", "C", "C", "C", "C", "C", "C", "C", "C", "Si", "Si", "Si", "Si", "Si", "Si", "Si", "Si", "Si", "C", "C", "C", "C", "C", "C", "C", "C", "C", "Ca", "Ca", "Ca", "Ca", "Ca", "Ca", "Ca", "Ca", "Ca", "Ca", "Ca", "Ca", "Ca", "Ca", "Ca", "Ca"], "cartesian_positions_angstrom": [[-3.917, 10.207, -16.105], [-1.119, 5.373, -15.974], [2.575, 4.344, -16.021], [-7.633, 11.323, -15.78], [-4.804, 6.407, -15.737], [-5.113, 12.255, -13.163], [-2.753, 8.174, -13.135], [0.192, 3.274, -12.968], [-3.218, 3.854, -12.956], [-6.226, 8.863, -13.024], [-4.731, 6.263, -12.282], [-7.712, 11.429, -12.265], [-3.121, 10.63, -10.557], [-1.571, 2.667, -10.559], [-0.016, 5.297, -10.559], [-4.606, 7.926, -10.352], [-6.204, 10.698, -10.349], [1.568, 2.567, -10.322], [-3.149, 5.405, -10.325], [-9.15, 10.708, -10.318], [-1.457, 8.032, -10.322], [-6.167, 8.872, -9.866], [0.01, 3.514, -9.849], [1.509, 6.244, -9.851], [-3.067, 8.87, -9.82], [-4.617, 11.558, -9.818], [3.086, 3.548, -9.822], [-1.538, 6.227, -9.824], [-7.671, 11.533, -9.554], [-4.618, 6.237, -9.558], [0.001, 3.542, -7.93], [1.529, 6.222, -7.931], [-6.163, 8.874, -7.907], [-3.075, 8.877, -7.886], [-4.616, 11.546, -7.885], [3.08, 3.555, -7.89], [-1.535, 6.219, -7.892], [-7.685, 11.542, -7.744], [-4.613, 6.221, -7.747], [-1.538, 4.437, -7.299], [1.535, 4.442, -7.299], [-4.623, 9.762, -7.286], [-7.688, 9.744, -7.237], [-1.557, 9.781, -7.238], [-0.013, 1.787, -7.238], [0.002, 7.087, -7.24], [-3.058, 7.115, -7.226], [-6.134, 12.442, -7.225], [-0.012, 1.786, -5.345], [-7.689, 9.754, -5.34], [-6.141, 12.439, -5.338], [-6.164, 7.111, -5.341], [-4.617, 9.765, -5.362], [0.002, 7.09, -5.346], [-3.064, 7.109, -5.339], [1.535, 4.442, -5.374], [-1.538, 4.437, -5.374], [1.536, 0.888, -4.736], [-6.148, 8.881, -4.725], [-4.613, 11.536, -4.724], [-4.615, 6.215, -4.736], [-3.081, 8.884, -4.724], [-3.07, 3.548, -4.736], [-1.536, 6.208, -4.727], [3.07, 3.557, -4.726], [-0.0, 3.559, -4.736], [1.538, 0.888, -2.832], [-6.152, 8.879, -2.832], [-4.614, 11.543, -2.832], [-4.614, 6.215, -2.832], [-3.076, 8.879, -2.832], [-3.076, 3.552, -2.832], [-1.538, 6.215, -2.832], [3.076, 3.552, -2.832], [0.0, 3.552, -2.832], [-6.152, 10.655, -2.209], [-4.614, 7.991, -2.209], [-3.076, 10.655, -2.209], [-3.076, 5.327, -2.209], [-1.538, 7.991, -2.209], [-1.538, 2.664, -2.209], [0.0, 5.327, -2.209], [0.0, 0.0, -2.209], [1.538, 2.664, -2.209], [-6.152, 10.655, -0.315], [-4.614, 7.991, -0.315], [-3.076, 10.655, -0.315], [-3.076, 5.327, -0.315], [-1.538, 7.991, -0.315], [-1.538, 2.664, -0.315], [0.0, 5.327, -0.315], [0.0, 0.0, -0.315], [1.538, 2.664, -0.315], [1.538, 0.888, 0.315], [-6.152, 8.879, 0.315], [-4.614, 11.543, 0.315], [-4.614, 6.215, 0.315], [-3.076, 8.879, 0.315], [-3.076, 3.552, 0.315], [-1.538, 6.215, 0.315], [3.076, 3.552, 0.315], [0.0, 3.552, 0.315], [1.538, 0.888, 2.203], [-6.152, 8.879, 2.203], [-4.614, 11.543, 2.203], [-4.614, 6.215, 2.203], [-3.076, 8.879, 2.203], [-3.076, 3.552, 2.203], [-1.538, 6.215, 2.203], [3.076, 3.552, 2.203], [0.0, 3.552, 2.203], [0.0, 1.776, 2.826], [-7.69, 9.767, 2.826], [-6.152, 12.431, 2.826], [-6.152, 7.103, 2.826], [-4.614, 9.767, 2.826], [0.0, 7.103, 2.826], [-3.076, 7.103, 2.826], [1.538, 4.44, 2.826], [-1.538, 4.44, 2.826], [-0.002, 1.776, 4.736], [-7.69, 9.77, 4.728], [-6.153, 12.432, 4.73], [-6.148, 7.104, 4.725], [-4.611, 9.769, 4.725], [0.001, 7.101, 4.729], [-3.073, 7.102, 4.728], [1.536, 4.438, 4.736], [-1.538, 4.438, 4.736], [1.537, 0.89, 5.355], [-6.149, 8.883, 5.339], [-4.615, 11.546, 5.344], [-4.611, 6.212, 5.343], [-3.07, 8.879, 5.339], [-3.078, 3.549, 5.359], [-1.536, 6.213, 5.354], [3.073, 3.551, 5.36], [-0.001, 3.55, 5.365], [-4.612, 6.211, 7.24], [-4.615, 11.544, 7.241], [-6.151, 8.886, 7.234], [-3.069, 8.876, 7.234], [1.543, 0.888, 7.258], [-3.079, 3.552, 7.262], [3.075, 3.548, 7.263], [-1.534, 6.219, 7.257], [-0.003, 3.549, 7.274], [-4.61, 7.989, 7.819], [-3.075, 10.658, 7.821], [-3.072, 5.331, 7.859], [-1.53, 7.991, 7.86], [0.005, 0.0, 7.861], [-6.148, 10.661, 7.862], [-1.547, 2.658, 7.878], [-0.003, 5.328, 7.885], [1.538, 2.66, 7.886], [-4.642, 8.002, 9.71], [-3.078, 10.621, 9.713], [-3.088, 5.372, 9.764], [-9.194, 10.62, 9.766], [-1.579, 2.64, 9.785], [-1.562, 8.036, 9.78], [0.021, 5.325, 9.8], [-6.122, 10.609, 9.782], [1.547, 2.682, 9.802], [-3.095, 8.894, 10.346], [-6.144, 8.851, 10.348], [-4.615, 6.247, 10.405], [-0.019, 3.54, 10.431], [-4.585, 11.523, 10.408], [-3.091, 3.581, 10.438], [3.094, 3.523, 10.44], [-1.551, 6.238, 10.446], [-7.675, 11.517, 10.451], [-1.551, 4.424, 12.101], [-0.022, 1.777, 12.104], [-0.129, 7.234, 12.14], [-6.102, 12.254, 12.142], [-7.463, 8.815, 12.31], [-3.807, 7.788, 12.312], [1.442, 4.374, 15.26], [-1.365, 9.201, 15.583], [-5.028, 10.211, 15.543], [-2.298, 5.528, 15.623], [0.552, 0.585, 15.641], [0.047, 6.759, 18.401], [-0.905, 3.046, 18.42], [-7.353, 8.881, 18.541], [-3.675, 7.836, 18.479], [2.781, 1.987, 18.421]]}}, {"contact_face": "(111)", "contact_strains_percent": [3.4, 3.4], "area_angstrom2": 57.4, "formula": "C58Ca21Si57", "electron_barrier_eV": 2.56, "hole_barrier_eV": 0.58, "interface_energy_J_per_m2": 1.13, "rough_electron_barrier_at_the_opposite_face_eV": 1.64, "k_mesh": [4, 4, 1], "largest_force_eV_per_angstrom": 0.191, "relaxation_settled": true, "thickest_mixed_layer_angstrom": 2.0, "contact_atoms": 21, "contact_atoms_over_3.6_angstrom_from_the_semiconductors": 9, "structure_from_the_learned_potential": {"lattice_angstrom": [[6.152, 5.327, 0.0], [-7.689, 2.664, 0.0], [-1.957, -1.413, 36.156]], "species": ["Ca", "Ca", "Ca", "Ca", "C", "C", "Si", "Si", "Si", "Si", "C", "C", "C", "C", "C", "C", "Si", "C", "Si", "Si", "Si", "Si", "Si", "Si", "Si", "Si", "Si", "C", "C", "C", "C", "C", "C", "C", "Si", "Si", "Si", "Si", "Si", "Si", "Si", "C", "C", "C", "C", "C", "C", "C", "Si", "Si", "Si", "Si", "Si", "Si", "Si", "C", "C", "C", "C", "C", "C", "C", "Si", "Si", "Si", "Si", "Si", "Si", "Si", "C", "C", "C", "C", "C", "C", "C", "Si", "Si", "Si", "Si", "Si", "Si", "Si", "C", "C", "C", "C", "C", "C", "C", "Si", "Si", "Si", "Si", "Si", "Si", "Si", "C", "C", "C", "C", "C", "C", "C", "Si", "Si", "Si", "Si", "Si", "Si", "Si", "C", "C", "C", "C", "C", "C", "C", "Ca", "Ca", "Ca", "Ca", "Ca", "Si", "Ca", "Ca", "Ca", "Ca", "Ca", "Ca", "Ca", "Ca", "Ca", "Ca", "Ca", "Ca"], "cartesian_positions_angstrom": [[0.093, 1.85, -10.401], [2.85, 5.359, -10.542], [-0.761, 6.041, -10.752], [-3.906, 3.966, -10.713], [-5.825, 2.836, -9.683], [1.233, 7.135, -9.685], [0.0, 3.63, -7.955], [-1.572, 0.87, -7.954], [-6.137, 3.453, -7.87], [1.485, 6.345, -7.861], [0.017, 1.785, -7.376], [1.552, 4.503, -7.324], [-1.52, 4.444, -7.207], [-4.615, 4.425, -7.295], [-3.07, 1.791, -7.24], [4.588, 4.438, -7.251], [3.072, 3.542, -7.966], [-0.047, 7.087, -7.136], [-3.018, 3.558, -7.872], [-1.562, 6.212, -7.845], [0.005, 1.781, -5.398], [1.542, 4.454, -5.384], [-4.614, 4.439, -5.367], [4.606, 4.44, -5.354], [-3.07, 1.779, -5.346], [-1.536, 4.44, -5.327], [-0.014, 7.095, -5.294], [-6.156, 3.56, -4.727], [3.067, 3.554, -4.739], [-3.08, 3.553, -4.721], [-1.554, 6.211, -4.7], [-1.527, 0.894, -4.739], [0.01, 3.55, -4.745], [1.544, 6.215, -4.712], [-6.152, 3.552, -2.832], [3.076, 3.552, -2.832], [-3.076, 3.552, -2.832], [-1.538, 6.215, -2.832], [-1.538, 0.888, -2.832], [0.0, 3.552, -2.832], [1.538, 6.215, -2.832], [-4.614, 2.664, -2.209], [-3.076, 5.327, -2.209], [-1.538, 2.664, -2.209], [0.0, 5.327, -2.209], [0.0, 0.0, -2.209], [1.538, 2.664, -2.209], [3.076, 5.327, -2.209], [-4.614, 2.664, -0.315], [-3.076, 5.327, -0.315], [-1.538, 2.664, -0.315], [0.0, 5.327, -0.315], [0.0, 0.0, -0.315], [1.538, 2.664, -0.315], [3.076, 5.327, -0.315], [-6.152, 3.552, 0.315], [3.076, 3.552, 0.315], [-3.076, 3.552, 0.315], [-1.538, 6.215, 0.315], [-1.538, 0.888, 0.315], [0.0, 3.552, 0.315], [1.538, 6.215, 0.315], [-6.152, 3.552, 2.203], [3.076, 3.552, 2.203], [-3.076, 3.552, 2.203], [-1.538, 6.215, 2.203], [-1.538, 0.888, 2.203], [0.0, 3.552, 2.203], [1.538, 6.215, 2.203], [0.0, 1.776, 2.826], [1.538, 4.44, 2.826], [-4.614, 4.44, 2.826], [4.614, 4.44, 2.826], [-3.076, 1.776, 2.826], [-1.538, 4.44, 2.826], [0.0, 7.103, 2.826], [0.004, 1.775, 4.725], [1.537, 4.44, 4.726], [-4.613, 4.437, 4.725], [4.615, 4.438, 4.727], [-3.073, 1.777, 4.726], [-1.537, 4.44, 4.729], [-0.001, 7.105, 4.726], [-6.15, 3.552, 5.361], [3.074, 3.547, 5.35], [-3.076, 3.551, 5.356], [-1.536, 6.216, 5.357], [-1.533, 0.889, 5.351], [0.001, 3.548, 5.356], [1.537, 6.22, 5.349], [1.536, 6.219, 7.241], [3.072, 3.541, 7.243], [-1.53, 0.889, 7.244], [-0.002, 3.542, 7.252], [-3.078, 3.554, 7.253], [-1.532, 6.212, 7.254], [-6.15, 3.55, 7.262], [3.077, 5.324, 7.813], [0.009, 5.314, 7.849], [-3.075, 5.329, 7.856], [-1.546, 2.664, 7.866], [-7.683, 2.663, 7.87], [1.534, 2.656, 7.882], [-4.614, 2.667, 7.88], [3.075, 5.326, 9.693], [0.037, 5.288, 9.759], [-3.064, 5.373, 9.771], [-1.581, 2.648, 9.787], [-1.56, 7.968, 9.791], [-4.585, 2.658, 9.805], [1.528, 2.686, 9.809], [-1.572, 0.87, 10.386], [1.565, 6.194, 10.39], [3.076, 3.583, 10.394], [-1.493, 6.194, 10.386], [-0.026, 3.525, 10.446], [-3.083, 3.588, 10.448], [-6.153, 3.552, 10.493], [0.074, 7.006, 12.138], [-1.534, 4.49, 12.209], [-4.573, 4.636, 12.225], [-0.181, 1.646, 12.236], [3.076, 5.295, 12.375], [-2.297, 7.023, 14.089], [1.064, 3.716, 15.616], [-2.891, 4.906, 15.895], [-2.006, 1.027, 15.82], [-6.01, 2.29, 15.713], [-1.27, 3.207, 18.985], [-5.201, 4.524, 18.977], [1.759, 5.855, 18.944], [-2.091, 7.201, 19.025], [-3.604, 2.699, 22.139], [0.199, 1.478, 22.208], [-0.527, 5.425, 22.163], [3.274, 4.037, 22.193]]}, "structure_relaxed_in_r2scan": {"lattice_angstrom": [[6.152, 5.327, 0.0], [-7.689, 2.664, 0.0], [-1.88, -1.511, 36.009]], "species": ["Ca", "Ca", "Ca", "Ca", "C", "C", "Si", "Si", "Si", "Si", "C", "C", "C", "C", "C", "C", "Si", "C", "Si", "Si", "Si", "Si", "Si", "Si", "Si", "Si", "Si", "C", "C", "C", "C", "C", "C", "C", "Si", "Si", "Si", "Si", "Si", "Si", "Si", "C", "C", "C", "C", "C", "C", "C", "Si", "Si", "Si", "Si", "Si", "Si", "Si", "C", "C", "C", "C", "C", "C", "C", "Si", "Si", "Si", "Si", "Si", "Si", "Si", "C", "C", "C", "C", "C", "C", "C", "Si", "Si", "Si", "Si", "Si", "Si", "Si", "C", "C", "C", "C", "C", "C", "C", "Si", "Si", "Si", "Si", "Si", "Si", "Si", "C", "C", "C", "C", "C", "C", "C", "Si", "Si", "Si", "Si", "Si", "Si", "Si", "C", "C", "C", "C", "C", "C", "C", "Ca", "Ca", "Ca", "Ca", "Ca", "Si", "Ca", "Ca", "Ca", "Ca", "Ca", "Ca", "Ca", "Ca", "Ca", "Ca", "Ca", "Ca"], "cartesian_positions_angstrom": [[0.053, 1.845, -10.277], [2.93, 5.393, -10.358], [-0.664, 5.893, -10.627], [-3.957, 4.169, -10.549], [-5.809, 2.846, -9.695], [1.254, 7.173, -9.717], [-0.004, 3.646, -7.97], [-1.569, 0.849, -7.954], [-6.141, 3.458, -7.837], [1.494, 6.322, -7.802], [0.009, 1.791, -7.388], [1.549, 4.487, -7.314], [-1.532, 4.444, -7.223], [-4.609, 4.408, -7.307], [-3.066, 1.776, -7.226], [4.579, 4.425, -7.249], [3.068, 3.527, -7.976], [-0.054, 7.079, -7.146], [-3.009, 3.524, -7.873], [-1.594, 6.209, -7.872], [0.004, 1.784, -5.4], [1.542, 4.45, -5.374], [-4.609, 4.432, -5.373], [4.603, 4.437, -5.362], [-3.069, 1.771, -5.338], [-1.533, 4.442, -5.341], [-0.018, 7.096, -5.298], [-6.156, 3.564, -4.734], [3.07, 3.546, -4.741], [-3.074, 3.551, -4.726], [-1.555, 6.21, -4.706], [-1.524, 0.889, -4.738], [0.006, 3.55, -4.746], [1.54, 6.213, -4.71], [-6.152, 3.552, -2.832], [3.076, 3.552, -2.832], [-3.076, 3.552, -2.832], [-1.538, 6.215, -2.832], [-1.538, 0.888, -2.832], [0.0, 3.552, -2.832], [1.538, 6.215, -2.832], [-4.614, 2.664, -2.209], [-3.076, 5.327, -2.209], [-1.538, 2.664, -2.209], [0.0, 5.327, -2.209], [0.0, 0.0, -2.209], [1.538, 2.664, -2.209], [3.076, 5.327, -2.209], [-4.614, 2.664, -0.315], [-3.076, 5.327, -0.315], [-1.538, 2.664, -0.315], [0.0, 5.327, -0.315], [0.0, 0.0, -0.315], [1.538, 2.664, -0.315], [3.076, 5.327, -0.315], [-6.152, 3.552, 0.315], [3.076, 3.552, 0.315], [-3.076, 3.552, 0.315], [-1.538, 6.215, 0.315], [-1.538, 0.888, 0.315], [0.0, 3.552, 0.315], [1.538, 6.215, 0.315], [-6.152, 3.552, 2.203], [3.076, 3.552, 2.203], [-3.076, 3.552, 2.203], [-1.538, 6.215, 2.203], [-1.538, 0.888, 2.203], [0.0, 3.552, 2.203], [1.538, 6.215, 2.203], [0.0, 1.776, 2.826], [1.538, 4.44, 2.826], [-4.614, 4.44, 2.826], [4.614, 4.44, 2.826], [-3.076, 1.776, 2.826], [-1.538, 4.44, 2.826], [0.0, 7.103, 2.826], [0.004, 1.776, 4.722], [1.536, 4.44, 4.724], [-4.615, 4.437, 4.723], [4.614, 4.438, 4.725], [-3.074, 1.777, 4.724], [-1.538, 4.44, 4.727], [-0.002, 7.106, 4.724], [-6.15, 3.552, 5.358], [3.073, 3.547, 5.346], [-3.077, 3.551, 5.354], [-1.537, 6.217, 5.355], [-1.532, 0.889, 5.347], [0.001, 3.548, 5.353], [1.536, 6.22, 5.346], [1.535, 6.222, 7.234], [3.073, 3.544, 7.234], [-1.529, 0.893, 7.235], [-0.001, 3.546, 7.246], [-3.078, 3.556, 7.248], [-1.53, 6.216, 7.248], [-6.149, 3.554, 7.255], [3.078, 5.327, 7.806], [0.009, 5.319, 7.846], [-3.073, 5.332, 7.851], [-1.544, 2.667, 7.86], [-7.682, 2.668, 7.868], [1.536, 2.66, 7.876], [-4.615, 2.669, 7.877], [3.072, 5.329, 9.672], [0.039, 5.293, 9.746], [-3.068, 5.379, 9.754], [-1.585, 2.649, 9.771], [-1.568, 7.97, 9.775], [-4.58, 2.66, 9.793], [1.527, 2.696, 9.794], [-1.577, 0.872, 10.386], [1.565, 6.198, 10.389], [3.076, 3.589, 10.393], [-1.498, 6.201, 10.383], [-0.025, 3.53, 10.438], [-3.082, 3.592, 10.439], [-6.154, 3.555, 10.492], [0.07, 7.01, 12.095], [-1.536, 4.499, 12.136], [-4.579, 4.613, 12.152], [-0.178, 1.659, 12.164], [3.081, 5.308, 12.318], [-2.292, 7.032, 14.081], [1.022, 3.702, 15.681], [-2.916, 4.93, 15.881], [-2.041, 0.961, 15.838], [-6.1, 2.284, 15.749], [-1.308, 3.289, 19.018], [-5.251, 4.491, 19.026], [1.698, 5.838, 18.99], [-2.105, 7.161, 19.153], [-3.635, 2.668, 22.057], [0.195, 1.511, 22.173], [-0.544, 5.546, 22.287], [3.267, 3.998, 22.172]]}}, {"contact_face": "(110)", "contact_strains_percent": [4.2, -4.3], "area_angstrom2": 65.5, "formula": "C68Ca20Si65", "electron_barrier_eV": 2.24, "hole_barrier_eV": 0.89, "interface_energy_J_per_m2": 1.33, "rough_electron_barrier_at_the_opposite_face_eV": 1.01, "k_mesh": [6, 2, 1], "largest_force_eV_per_angstrom": 0.092, "relaxation_settled": true, "thickest_mixed_layer_angstrom": 0.6, "contact_atoms": 20, "contact_atoms_over_3.6_angstrom_from_the_semiconductors": 7, "structure_from_the_learned_potential": {"lattice_angstrom": [[4.614, 2.664, 0.0], [-6.152, 10.655, 0.0], [0.691, 2.25, 33.187]], "species": ["Ca", "C", "Si", "Ca", "Ca", "C", "Ca", "Ca", "C", "C", "Si", "Si", "C", "Si", "Si", "Si", "C", "C", "C", "C", "C", "C", "C", "Si", "Si", "Si", "Si", "Si", "Si", "Si", "Si", "Si", "Si", "Si", "C", "C", "C", "C", "C", "C", "C", "C", "Si", "Si", "Si", "Si", "Si", "Si", "Si", "Si", "C", "C", "C", "C", "C", "C", "C", "C", "Si", "Si", "Si", "Si", "Si", "Si", "Si", "Si", "C", "C", "C", "C", "C", "C", "C", "C", "Si", "Si", "Si", "Si", "Si", "Si", "Si", "Si", "C", "C", "C", "C", "C", "C", "C", "C", "Si", "Si", "Si", "Si", "Si", "Si", "Si", "Si", "C", "C", "C", "C", "C", "C", "C", "C", "Si", "Si", "Si", "Si", "Si", "Si", "Si", "Si", "C", "C", "C", "C", "C", "C", "C", "C", "Si", "Si", "Si", "Si", "Si", "Si", "Si", "Si", "C", "C", "C", "C", "C", "C", "C", "C", "Ca", "Ca", "Ca", "Ca", "Ca", "Ca", "Ca", "Ca", "Ca", "Ca", "Ca", "Ca", "Ca", "Ca", "Ca"], "cartesian_positions_angstrom": [[-3.875, 10.542, -12.17], [0.175, 8.988, -11.046], [0.536, 4.928, -9.972], [0.009, 1.714, -10.372], [-2.152, 7.771, -10.652], [-4.242, 10.846, -9.738], [-1.161, 11.189, -10.466], [2.093, 7.257, -10.788], [-3.415, 9.714, -9.773], [0.131, 8.901, -9.759], [0.039, 3.643, -7.877], [-4.557, 11.449, -7.909], [0.029, 1.782, -7.427], [-3.129, 8.99, -7.92], [0.013, 8.884, -7.892], [3.028, 3.521, -7.946], [1.568, 4.424, -7.162], [-3.095, 12.428, -7.233], [-3.076, 7.153, -7.354], [-1.53, 9.752, -7.256], [-1.574, 4.435, -7.318], [-0.011, 7.1, -7.289], [-4.602, 9.78, -7.119], [-1.535, 6.212, -8.0], [1.482, 6.132, -7.883], [-1.508, 11.581, -7.741], [-3.08, 12.434, -5.339], [0.001, 1.782, -5.4], [-1.533, 9.761, -5.349], [-4.612, 9.768, -5.283], [-0.004, 7.1, -5.372], [-3.071, 7.122, -5.396], [1.547, 4.436, -5.313], [-1.558, 4.442, -5.378], [-1.546, 11.533, -4.709], [1.525, 0.904, -4.719], [0.014, 8.879, -4.745], [-3.065, 8.875, -4.714], [1.532, 6.219, -4.726], [-1.546, 6.218, -4.755], [3.094, 3.554, -4.73], [-0.014, 3.55, -4.748], [-1.538, 11.543, -2.832], [1.538, 0.888, -2.832], [0.0, 8.879, -2.832], [-3.076, 8.879, -2.832], [1.538, 6.215, -2.832], [-1.538, 6.215, -2.832], [3.076, 3.552, -2.832], [0.0, 3.552, -2.832], [0.0, 10.655, -2.209], [-3.076, 10.655, -2.209], [-3.076, 5.327, -2.209], [-1.538, 7.991, -2.209], [-1.538, 2.664, -2.209], [0.0, 5.327, -2.209], [0.0, 0.0, -2.209], [1.538, 2.664, -2.209], [0.0, 10.655, -0.315], [-3.076, 10.655, -0.315], [-3.076, 5.327, -0.315], [-1.538, 7.991, -0.315], [-1.538, 2.664, -0.315], [0.0, 5.327, -0.315], [0.0, 0.0, -0.315], [1.538, 2.664, -0.315], [-1.538, 11.543, 0.315], [1.538, 0.888, 0.315], [0.0, 8.879, 0.315], [-3.076, 8.879, 0.315], [1.538, 6.215, 0.315], [-1.538, 6.215, 0.315], [3.076, 3.552, 0.315], [0.0, 3.552, 0.315], [-1.538, 11.543, 2.203], [1.538, 0.888, 2.203], [0.0, 8.879, 2.203], [-3.076, 8.879, 2.203], [1.538, 6.215, 2.203], [-1.538, 6.215, 2.203], [3.076, 3.552, 2.203], [0.0, 3.552, 2.203], [-3.076, 12.431, 2.826], [0.0, 1.776, 2.826], [-1.538, 9.767, 2.826], [-4.614, 9.767, 2.826], [0.0, 7.103, 2.826], [-3.076, 7.103, 2.826], [1.538, 4.44, 2.826], [-1.538, 4.44, 2.826], [-3.075, 12.425, 4.725], [0.003, 1.774, 4.72], [-1.542, 9.764, 4.733], [-4.618, 9.763, 4.73], [-0.008, 7.108, 4.725], [-3.082, 7.105, 4.73], [1.541, 4.443, 4.717], [-1.539, 4.444, 4.72], [-1.539, 11.536, 5.368], [1.539, 0.881, 5.355], [-0.005, 8.881, 5.369], [-3.082, 8.877, 5.371], [1.533, 6.223, 5.337], [-1.546, 6.219, 5.357], [3.079, 3.546, 5.337], [0.003, 3.554, 5.332], [0.005, 3.552, 7.218], [1.532, 6.219, 7.225], [3.078, 3.541, 7.224], [-1.541, 6.215, 7.254], [-4.614, 11.536, 7.252], [-3.077, 8.875, 7.271], [-1.538, 11.538, 7.268], [-0.003, 8.876, 7.27], [3.074, 5.324, 7.797], [1.54, 2.66, 7.831], [0.001, 5.327, 7.834], [-6.153, 10.649, 7.87], [-3.078, 5.325, 7.872], [-3.074, 10.646, 7.887], [-1.543, 7.99, 7.891], [-4.614, 7.986, 7.906], [3.063, 5.314, 9.678], [0.012, 5.288, 9.742], [1.51, 2.689, 9.74], [-0.028, 0.046, 9.788], [1.563, 7.941, 9.788], [-3.082, 10.681, 9.8], [-1.52, 7.969, 9.805], [-4.613, 7.989, 9.821], [-0.015, 3.541, 10.337], [1.558, 6.18, 10.386], [3.056, 3.585, 10.379], [1.536, 0.92, 10.408], [-1.512, 6.19, 10.417], [-1.557, 11.56, 10.474], [0.006, 8.848, 10.481], [-3.08, 8.874, 10.503], [-4.816, 9.968, 12.194], [-3.009, 6.832, 12.209], [-1.574, 9.758, 12.289], [-1.225, 2.971, 12.312], [2.488, 2.31, 12.353], [0.139, 6.373, 12.349], [-2.07, 4.931, 15.73], [-3.931, 8.366, 15.672], [0.129, 1.273, 15.367], [-0.771, 7.954, 18.087], [-2.69, 11.596, 17.337], [1.34, 4.463, 17.313], [-4.073, 8.827, 19.713], [0.094, 1.631, 18.996], [-2.524, 4.042, 20.234]]}, "structure_relaxed_in_r2scan": {"lattice_angstrom": [[4.614, 2.664, 0.0], [-6.152, 10.655, 0.0], [0.519, 2.475, 32.979]], "species": ["Ca", "C", "Si", "Ca", "Ca", "C", "Ca", "Ca", "C", "C", "Si", "Si", "C", "Si", "Si", "Si", "C", "C", "C", "C", "C", "C", "C", "Si", "Si", "Si", "Si", "Si", "Si", "Si", "Si", "Si", "Si", "Si", "C", "C", "C", "C", "C", "C", "C", "C", "Si", "Si", "Si", "Si", "Si", "Si", "Si", "Si", "C", "C", "C", "C", "C", "C", "C", "C", "Si", "Si", "Si", "Si", "Si", "Si", "Si", "Si", "C", "C", "C", "C", "C", "C", "C", "C", "Si", "Si", "Si", "Si", "Si", "Si", "Si", "Si", "C", "C", "C", "C", "C", "C", "C", "C", "Si", "Si", "Si", "Si", "Si", "Si", "Si", "Si", "C", "C", "C", "C", "C", "C", "C", "C", "Si", "Si", "Si", "Si", "Si", "Si", "Si", "Si", "C", "C", "C", "C", "C", "C", "C", "C", "Si", "Si", "Si", "Si", "Si", "Si", "Si", "Si", "C", "C", "C", "C", "C", "C", "C", "C", "Ca", "Ca", "Ca", "Ca", "Ca", "Ca", "Ca", "Ca", "Ca", "Ca", "Ca", "Ca", "Ca", "Ca", "Ca"], "cartesian_positions_angstrom": [[-3.838, 10.514, -12.174], [0.264, 8.826, -11.008], [1.626, 4.436, -9.868], [0.076, 1.649, -10.379], [-2.148, 7.756, -10.748], [-4.217, 10.804, -9.765], [-1.108, 11.074, -10.518], [2.458, 7.22, -10.589], [-3.414, 9.662, -9.816], [0.222, 8.82, -9.732], [0.051, 3.602, -7.884], [-4.567, 11.436, -7.904], [-0.005, 1.759, -7.422], [-3.12, 8.98, -7.905], [0.02, 8.892, -7.866], [2.954, 3.573, -7.877], [1.509, 4.446, -7.088], [-3.133, 12.458, -7.251], [-3.08, 7.161, -7.301], [-1.538, 9.795, -7.292], [-1.553, 4.437, -7.356], [-0.008, 7.102, -7.301], [-4.614, 9.773, -7.133], [-1.567, 6.253, -8.049], [1.505, 6.134, -7.868], [-1.542, 11.646, -7.872], [-3.098, 12.436, -5.352], [-0.004, 1.771, -5.388], [-1.542, 9.777, -5.369], [-4.616, 9.765, -5.303], [-0.01, 7.106, -5.38], [-3.075, 7.127, -5.381], [1.525, 4.444, -5.268], [-1.55, 4.445, -5.391], [-1.556, 11.546, -4.72], [1.522, 0.898, -4.72], [0.0, 8.886, -4.749], [-3.069, 8.882, -4.711], [1.53, 6.233, -4.721], [-1.544, 6.216, -4.754], [3.082, 3.555, -4.722], [-0.025, 3.542, -4.733], [-1.538, 11.543, -2.832], [1.538, 0.888, -2.832], [0.0, 8.879, -2.832], [-3.076, 8.879, -2.832], [1.538, 6.215, -2.832], [-1.538, 6.215, -2.832], [3.076, 3.552, -2.832], [0.0, 3.552, -2.832], [0.0, 10.655, -2.209], [-3.076, 10.655, -2.209], [-3.076, 5.327, -2.209], [-1.538, 7.991, -2.209], [-1.538, 2.664, -2.209], [0.0, 5.327, -2.209], [0.0, 0.0, -2.209], [1.538, 2.664, -2.209], [0.0, 10.655, -0.315], [-3.076, 10.655, -0.315], [-3.076, 5.327, -0.315], [-1.538, 7.991, -0.315], [-1.538, 2.664, -0.315], [0.0, 5.327, -0.315], [0.0, 0.0, -0.315], [1.538, 2.664, -0.315], [-1.538, 11.543, 0.315], [1.538, 0.888, 0.315], [0.0, 8.879, 0.315], [-3.076, 8.879, 0.315], [1.538, 6.215, 0.315], [-1.538, 6.215, 0.315], [3.076, 3.552, 0.315], [0.0, 3.552, 0.315], [-1.538, 11.543, 2.203], [1.538, 0.888, 2.203], [0.0, 8.879, 2.203], [-3.076, 8.879, 2.203], [1.538, 6.215, 2.203], [-1.538, 6.215, 2.203], [3.076, 3.552, 2.203], [0.0, 3.552, 2.203], [-3.076, 12.431, 2.826], [0.0, 1.776, 2.826], [-1.538, 9.767, 2.826], [-4.614, 9.767, 2.826], [0.0, 7.103, 2.826], [-3.076, 7.103, 2.826], [1.538, 4.44, 2.826], [-1.538, 4.44, 2.826], [-3.074, 12.427, 4.727], [0.003, 1.775, 4.723], [-1.541, 9.765, 4.735], [-4.615, 9.765, 4.732], [-0.003, 7.106, 4.728], [-3.079, 7.103, 4.733], [1.541, 4.442, 4.721], [-1.537, 4.444, 4.724], [-1.538, 11.539, 5.365], [1.54, 0.884, 5.354], [-0.004, 8.881, 5.366], [-3.08, 8.876, 5.367], [1.537, 6.221, 5.341], [-1.541, 6.219, 5.356], [3.079, 3.549, 5.34], [0.004, 3.555, 5.336], [0.005, 3.557, 7.226], [1.532, 6.222, 7.231], [3.077, 3.547, 7.23], [-1.539, 6.217, 7.258], [-4.614, 11.541, 7.254], [-3.076, 8.879, 7.27], [-1.539, 11.544, 7.268], [-0.001, 8.877, 7.27], [3.075, 5.33, 7.806], [1.541, 2.664, 7.836], [0.003, 5.332, 7.841], [-6.153, 10.654, 7.87], [-3.077, 5.329, 7.875], [-3.075, 10.65, 7.884], [-1.543, 7.994, 7.889], [-4.616, 7.99, 7.901], [3.063, 5.32, 9.682], [0.014, 5.286, 9.747], [1.504, 2.698, 9.739], [-0.038, 0.055, 9.782], [1.563, 7.932, 9.788], [-3.089, 10.686, 9.792], [-1.52, 7.964, 9.8], [-4.62, 7.99, 9.811], [-0.012, 3.546, 10.351], [1.561, 6.179, 10.404], [3.055, 3.593, 10.386], [1.529, 0.923, 10.406], [-1.512, 6.19, 10.418], [-1.566, 11.562, 10.47], [-0.001, 8.848, 10.476], [-3.086, 8.875, 10.499], [-4.801, 9.946, 12.143], [-3.016, 6.838, 12.154], [-1.582, 9.755, 12.255], [-1.222, 2.92, 12.316], [2.497, 2.293, 12.318], [0.14, 6.338, 12.358], [-2.09, 4.969, 15.647], [-3.907, 8.343, 15.555], [0.215, 1.139, 15.28], [-0.77, 7.878, 17.996], [-2.645, 11.515, 17.274], [1.39, 4.424, 16.884], [-4.074, 8.746, 19.508], [0.086, 1.652, 18.74], [-2.365, 4.229, 19.967]]}}], "notes_on_the_results": {"notes": ["at hole barriers under 0.48 eV the Fermi level is inside r²SCAN's own valence band, whose holes may hold the barrier up", "in 1 of its 3 cells the two crystals have mixed, so the interface isn't abrupt: the barrier there is that of the mixed layer found, and not of the contact's own crystal and face, and the interface energy includes the heat of that reaction, as far as this thin cell and short search let it go", "the search could add or remove atoms at the chemical potentials given, as if from a reservoir, and the interface energy includes what that gained; had the two crystals been their only source, with pure elements left over, the same cells would give 1.25 J/m², or less if those elements reacted in turn"]}, "run_times": ["structure search with the learned potential PET-MAD, 3 runs (136 to 190 atoms): 443 to 665 s each on 16 vCPUs (AMD EPYC, Intel Xeon).", "r²SCAN relaxation in our DFT code, 3 runs (136 to 190 atoms): 139 to 487 s each on 16 vCPUs (AMD EPYC, Intel Xeon).", "r²SCAN single point in our DFT code (190 atoms): 697 s on 16 vCPUs (Intel Xeon).", "r²SCAN single point in our DFT code, 2 runs (136 to 153 atoms): 95 to 108 s each on 16 vCPUs (AMD EPYC)."]}